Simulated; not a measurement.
{"formula": "Sr8RhZn2", "space_group": "C2/m", "property": "plasma frequency and Fermi velocity", "method": {"name": "r²SCAN+rVV10", "program": "The DFT code and BoltzTraP2 26.3.1", "known_error": "In our tests on 28 metals, its plasma frequencies missed the measured ones by 13% in the median and were mostly too high, most of all in the magnets Fe and FeSn, at 1.7 and 2.6 times the measured."}, "notes": ["BoltzTraP2 interpolated the bands from 1378 irreducible k-points. The sums over the Fermi surface are at 300 K, without spin–orbit coupling. The plasma frequency is Drude's, unscreened. All electrons are taken to have one mean free path λ, which isn't calculated. Correlations that make electrons heavier are left out.", "These are the figures of the magnetic order that is given, and can change much with that order."], "structure": {"cell": {"a": 14.615, "b": 8.083, "c": 8.059, "beta": 90.89}, "sites": [["Sr", "4i", 0.1965, 0, 0.1096], ["Sr", "4i", 0.2948, 0, 0.6036], ["Sr", "8j", 0.0426, 0.2484, 0.7576], ["Rh", "2a", 0, 0, 0], ["Zn", "4i", 0.0871, 0, 0.4524]], "relaxed_in": "r²SCAN+rVV10", "starting_structure": "a calculated one from the Alexandria database"}, "values": {"plasma_frequency_eV": 1.49, "rms_fermi_velocity_1e5_m_per_s": 2.45, "resistivity_times_mean_free_path_1e-16_ohm_m2": 58.9, "lowest_plasma_frequency_eV": 1.19, "highest_plasma_frequency_eV": 1.86, "resistivity_times_mean_free_path_along_best_axis_1e-16_ohm_m2": 41.4, "resistivity_times_mean_free_path_along_worst_axis_1e-16_ohm_m2": 80.6}, "ground_state": {"method": "r²SCAN+rVV10", "program": "dft", "energy_above_hull_meV_per_atom": null, "magnetic_order": "antiferromagnetic", "kind_of_order_is_decided_in_this_method": false}, "notes_on_the_results": {"notes": ["The plasma frequency is 1.86 eV at 12° from a, 1.34 along b and 1.19 at 12° from the normal to the ab plane, with a root mean square of 1.49. On their own k-mesh, these sums have 0.61 states per eV and atom at the Fermi level.", "The resistivity times λ is 41.4 × 10⁻¹⁶ Ω m² at 12° from a, 69.4 along b and 80.6 at 12° from the normal to the ab plane, with a harmonic mean of 58.9.", "The remaining notes are on the crystal's structure and ground state.", "The magnetic order is undecided, since the lowest states are too close to rank with confidence. The spin density's absolute value adds up to 3.17 μB per formula unit, and the moments within atomic spheres, without their signs, to 0.18. Before it's relaxed, this state lies 6.9 meV per atom below the one without spin. DFT often gives a metal weak moments that the real one lacks, so this one's may not be real.", "The lowest ferrimagnetic state lies 1.2 meV per atom above this one, with the full k-points and before either is relaxed.", "The energy above the hull has no value, since the competing phases weren't searched for spins that no one atom holds, which could lower them too. The crystal's state without spin lies at least 90 meV per atom above the hull, by our list of measured and predicted phases in the same method, and perhaps much more."]}, "run_times": {"this_property": ["r²SCAN+rVV10 single point with band energies, 11 runs (22 atoms, 96 k-points, spin-polarised): from 4.2 min (bands at 70 k-points) to 14 min (bands at 466 k-points) on 16 vCPUs (Intel Xeon), summing to 84 min.", "BoltzTraP2, band interpolation and Boltzmann transport, 5 runs (22 atoms): from 3 s (26 bands, 32 irreducible k-points) to 14 s (26 bands, 1,378 irreducible k-points) on 4 vCPUs, summing to 33 s.", "Together these used 22 vCPU-hours."]}}